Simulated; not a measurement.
{"formula": "Cs5Np2F12", "space_group": "P-1", "property": "orbital make-up of the electronic states", "method": {"name": "r²SCAN+U (U = 1 eV on Np), with Löwdin's projections of the states", "program": "dft", "known_error": "We haven't tested it with a U on an f shell, and without a U another choice of orbitals often changes a share by 10 to 60% of itself, and typically moves a centre by 0.1 eV, or by 0.3 for an early metal's d and 0.7 for a metal's p."}, "notes": ["The DFT code projects the states on free atoms' orbitals, made orthogonal by Löwdin's method, and our own script averages over energy, so counts and shares are approximate.", "A shell's centre is the mean energy of the middle 80% of its filled states, over all its element's atoms, and its marks are the means around their 10% and 90% points. Its count includes its share of the bonds, so a formally empty shell has one too.", "What a shell has below the lowest energy that is counted, as in the 2s bands of N, O and F, is left out, so its count can be short.", "Energies are from the Fermi level, and states are counted down to −12 eV, or −17 for Cs 5p. A shell may have gaps between its marks, so its centre is a mean and needn't be a level. Weight in a distant band can pull a mark far out, and the centre too.", "The U lowers the filled states of the shell that it acts on and raises the empty ones, so these figures depend on its size.", "In reality the 5f states of Np are much changed by spin–orbit coupling and by correlation, which are left out, so their figures are only a rough guide.", "Densities of states are of both spins, and are converged to about 5%, except beside narrow peaks and in dips. Those at the Fermi level are averaged over about 0.1 eV, so beside a steep edge they take in its tail.", "The empty d shell of Cs isn't projected on, though those of Ca, Sr and Ba are. So the other atoms' figures take in part of that weight, and can read up to about a fifth higher than they would beside one of those three.", "The rest of the states lies in shells that aren't named, such as most elements' outer s, or in no orbital, as between the atoms. Most metals' empty p shells aren't projected on, so their neighbours' counts and shares take in part of that weight.", "The d shell of Np is wide enough to take in part of the neighbours' states, so its weight in the filled states and at the Fermi level can be too high.", "These states are calculated without spin–orbit coupling, which would split Cs 5p.", "The remaining notes are on the crystal's structure and ground state.", "The ground state's moments on neptunium are the spins alone, without the orbital moments that spin–orbit coupling brings. The real moments on neptunium, and their order, may be quite different, or they may vanish.", "r²SCAN+U can choose the wrong magnetic order, or give one to a crystal that really has none."], "caution": "The crystal's structure or ground state is in some doubt; see the notes after the results.", "structure": {"cell": {"a": 7.892, "b": 8.186, "c": 8.192, "alpha": 119.64, "beta": 108.49, "gamma": 94.22}, "sites": [["Cs", "1a", 0, 0, 0], ["Cs", "2i", 0.0384, 0.6277, 0.3051], ["Cs", "2i", 0.446, 0.2419, 0.4846], ["Np", "2i", 0.4963, 0.7507, 0.0019], ["F", "2i", 0.2722, 0.7508, 0.1275], ["F", "2i", 0.2933, 0.6192, 0.6667], ["F", "2i", 0.2966, 0.3619, 0.1507], ["F", "2i", 0.3152, 0.0187, 0.6624], ["F", "2i", 0.3545, 0.4065, 0.8377], ["F", "2i", 0.3609, 0.0114, 0.0379]], "relaxed_in": "r²SCAN+U (U = 1 eV on Np)", "starting_structure": "a calculated one from the Alexandria database"}, "values": {"filled_shells": {"Cs 5p": {"electrons_per_atom": 5.9, "centre_eV": -9.2, "lower_mark_eV": -9.8, "upper_mark_eV": -8.0}, "Np 6d": {"electrons_per_atom": 1.1, "centre_eV": -6.14, "lower_mark_eV": -7.8, "upper_mark_eV": -5.0}, "Np 5f": {"electrons_per_atom": 3.8, "centre_eV": -1.48, "lower_mark_eV": -4.6, "upper_mark_eV": -0.4}, "F 2p": {"electrons_per_atom": 5.6, "centre_eV": -5.19, "lower_mark_eV": -6.5, "upper_mark_eV": -4.5}}, "states_at_the_fermi_level_per_eV_per_atom": 0.46, "mean_states_per_eV_per_atom_in_ranges_from_the_fermi_level": {"−1.5 to 0 eV": 0.23, "−0.3 to 0 eV": 0.17, "0 to 0.3 eV": 0.18, "0 to 1.5 eV": 0.036}, "shares_at_the_fermi_level_percent": {"Np 5f": 93, "F 2p": 6, "Np 6d": 1, "the rest": 1}, "states_at_the_fermi_level_per_eV_per_atom_of_its_element": {"Np 6d": 0.033, "Np 5f": 4.09, "F 2p": 0.041}}, "ground_state": {"method": "r²SCAN+U", "program": "dft", "energy_above_hull_meV_per_atom": 22, "magnetic_order": "ferromagnetic", "kind_of_order_is_decided_in_this_method": false}, "notes_on_the_results": {"notes": ["Within 1.5 eV of the Fermi level the density of states, per eV and atom and averaged over about 0.1 eV, is highest (0.69) at −1.15 eV. It stays above half of that from −1.53 to −1.02 eV, which reaches beyond those 1.5 eV. Within 1.5 eV of the Fermi level it is lowest (0.000) at +0.90 eV.", "The remaining notes are on the crystal's structure and ground state.", "The crystal's relaxation moved far from the starting structure.", "The crystal's relaxation began in space group C2/m with 19 atoms in the primitive cell, and didn't keep that symmetry.", "The magnetic order is undecided, since the lowest states are too close to rank with confidence.", "The electrons with a U may settle in several states, and this is the lowest that a search found in this cell. An order of f orbitals can distort a crystal far more here than it really does.", "The crystal comes out as a metal with its U, which suits insulators: a U favours moments, and an order of charges or orbitals that would open a gap can be missed."]}, "run_times": {"this_property": ["r²SCAN+U single point with density of states (19 atoms, 150 k-points, 900-point k-mesh for the density of states, spin-polarised): 9.9 min on 16 vCPUs (Intel Xeon)."]}}